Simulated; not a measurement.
{"formula": "Ni(IO3)2·2H2O", "space_group": "Pbca", "property": "band gap", "method": {"name": "HSE06, without phonons or spin–orbit coupling, but for the values that name the coupling", "program": "dft", "known_error": "In our tests on 44 magnetic insulators of 3d metals, HSE06 missed the measured gap, mostly an edge of absorption, by 0.7 eV on average, and was usually too wide."}, "notes": ["Excitations within a partly filled d shell can absorb light far below this gap.", "That is with the moments along c, and is only an estimate, since a magnet's band edges may be other states in the two methods.", "The remaining notes are on the crystal's structure and ground state.", "r²SCAN+rVV10 can choose the wrong magnetic order, or give one to a crystal that really has none."], "values": {"band_gap_eV": 3.82, "gap_type": "direct", "valence_top_at": "Γ", "conduction_bottom_at": "Γ", "least_direct_gap_eV": 3.82, "band_gap_with_spin_orbit_eV": 3.74}, "structure": {"cell": {"a": 6.508, "b": 9.048, "c": 11.988}, "sites": [["Ni", "4a", 0, 0, 0], ["H", "8c", 0.2743, 0.0669, 0.1473], ["H", "8c", 0.249, 0.6053, 0.645], ["I", "8c", 0.2149, 0.2252, 0.3649], ["O", "8c", 0.0527, 0.7104, 0.4492], ["O", "8c", 0.1725, 0.7222, 0.2265], ["O", "8c", 0.1758, 0.0761, 0.8719], ["O", "8c", 0.2413, 0.0183, 0.5971]], "relaxed_in": "r²SCAN+rVV10", "starting_structure": "a measured one from the Crystallography Open Database"}, "ground_state": {"method": "r²SCAN+rVV10", "program": "dft", "energy_above_hull_meV_per_atom": 0, "band_gap_eV": 2.32, "band_gap_with_spin_orbit_eV": 2.24, "magnetic_order": "antiferromagnetic"}, "notes_on_the_results": {"notes": ["The gap with spin–orbit coupling is HSE06's, less the 0.08 eV that the coupling takes from the gap in r²SCAN+rVV10 on this structure."]}, "run_times": {"this_property": ["HSE06 single point with band energies (60 atoms, 18 k-points, bands at 6 k-points, spin-polarised): 2.0 min on 32 vCPUs (AMD EPYC)."]}}